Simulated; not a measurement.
{"formula": "ZrZnSb2", "space_group": "Amm2", "property": "orbital make-up of the electronic states", "method": {"name": "r²SCAN, with Löwdin's projections of the states", "program": "our DFT code", "known_error": "In our tests on 61 crystals, our DFT code and VASP agreed within 0.05 eV on a centre and 1 point on a share nine times in ten, but another choice of orbitals often changes a share by 10 to 60% of itself, and typically moves a centre by 0.1 eV, or by 0.3 for an early metal's d and 0.7 for a metal's p."}, "notes": ["Our DFT code projects the states on free atoms' orbitals, made orthogonal by Löwdin's method, and our own script averages over energy, so counts and shares are approximate.", "A shell's centre is the mean energy of the middle 80% of its filled states, over all its element's atoms, and its marks are the means around their 10% and 90% points. Its count includes its share of the bonds, so a formally empty shell has one too.", "In our tests against measurement (in arXiv:1505.05245 and arXiv:2007.11150), r²SCAN put the d states of Zn and Cd 1.6 to 3.2 eV too high.", "Energies are from the Fermi level, and states are counted down to −17 eV. A shell may have gaps between its marks, so its centre is a mean and needn't be a level. Weight in a distant band can pull a mark far out, and the centre too.", "Densities of states are of both spins, and are converged to about 5%, except beside narrow peaks and in dips. Those at the Fermi level are averaged over about 0.1 eV, so beside a steep edge they take in its tail.", "The rest of the states lies in shells that aren't named, such as most elements' outer s, or in no orbital, as between the atoms. Most metals' empty p shells aren't projected on, so their neighbours' counts and shares take in part of that weight.", "These states are calculated without spin–orbit coupling, which would split Sb 5p."], "values": {"filled_shells": {"Zr 4d": {"electrons_per_atom": 3.3, "centre_eV": -2.05, "lower_mark_eV": -6.5, "upper_mark_eV": -0.4}, "Zn 3d": {"electrons_per_atom": 9.9, "centre_eV": -7.36, "lower_mark_eV": -7.5, "upper_mark_eV": -7.1}, "Sb 5s": {"electrons_per_atom": 1.7, "centre_eV": -9.28, "lower_mark_eV": -10.7, "upper_mark_eV": -5.0}, "Sb 5p": {"electrons_per_atom": 3.7, "centre_eV": -2.69, "lower_mark_eV": -5.8, "upper_mark_eV": -0.6}}, "states_at_the_fermi_level_per_eV_per_atom": 0.53, "mean_states_per_eV_per_atom_in_ranges_from_the_fermi_level": {"−1.5 to 0 eV": 0.59, "−0.3 to 0 eV": 0.6, "0 to 0.3 eV": 0.46, "0 to 1.5 eV": 0.32}, "shares_at_the_fermi_level_percent": {"Sb 5p": 48, "Zr 4d": 38, "Sb 5s": 3, "Zn 3d": 1, "the rest": 11}, "states_at_the_fermi_level_per_eV_per_atom_of_its_element": {"Zr 4d": 0.8, "Zn 3d": 0.018, "Sb 5s": 0.028, "Sb 5p": 0.51}}, "structure": {"cell": {"a": 4.081, "b": 3.905, "c": 11.291}, "sites": [["Zr", "2a", 0, 0, 0], ["Zn", "2b", 0.5, 0, 0.1856], ["Sb", "2a", 0, 0, 0.7077], ["Sb", "2b", 0.5, 0, 0.4248]], "relaxed_in": "r²SCAN", "starting_structure": "a calculated one from the Alexandria database"}, "ground_state": {"method": "r²SCAN", "program": "our DFT code", "energy_above_hull_meV_per_atom": 65, "magnetic_order": "none"}, "notes_on_the_results": {"notes": ["Within 1.5 eV of the Fermi level the density of states, per eV and atom and averaged over about 0.1 eV, is highest (0.73) at the lower end of that range. Within 1.5 eV of the Fermi level it is lowest (0.21) at +1.45 eV.", "The remaining notes are on the crystal's structure and ground state.", "The crystal's relaxation began in space group Pm with 4 atoms in the primitive cell, and ended within 0.03 Å of the higher symmetry of space group Amm2."]}, "run_times": {"this_property": ["Our DFT code, r²SCAN single point with density of states (4 atoms, 630 k-points, 3,456-point k-mesh for the density of states): 36 s on 16 vCPUs (AMD EPYC)."]}}